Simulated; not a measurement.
{"formula": "Ba2InSbSe5", "space_group": "Cmc2_1", "property": "relaxed structure and ground state", "method": {"name": "PBE", "program": "VASP 6.6.1", "in_general": "The crystal is relaxed with density functional theory in VASP, a plane-wave PAW code, using PBE, a GGA functional, with spin. DFT starts from a learned potential's guess (PET-MAD or PET-OMat) where that lies near the starting structure, and from the starting structure too where the guess goes far. A few collinear magnetic orders are tried wherever a moment survives, and the relaxation keeps the starting symmetry unless such an order lowers it. All this is at 0 K, for perfectly ordered crystals, without zero-point energy, spin–orbit coupling, a Hubbard U or long-range dispersion forces. VASP gives the energies, forces and stresses, and our own optimiser moves the atoms and the cell, with the stress corrected for the finite cutoff."}, "structure": {"cell": {"a": 4.342, "b": 19.329, "c": 13.306}, "sites": [["Ba", "4a", 0, 0.1134, 0], ["Ba", "4a", 0, 0.129, 0.3768], ["In", "4a", 0, 0.4387, 0.2396], ["Sb", "4a", 0, 0.2176, 0.6632], ["Se", "4a", 0, 0.0458, 0.6269], ["Se", "4a", 0, 0.2824, 0.0216], ["Se", "4a", 0, 0.3106, 0.3177], ["Se", "4a", 0, 0.3539, 0.6857], ["Se", "4a", 0, 0.4969, 0.9098]], "relaxed_in": "PBE", "starting_structure": "a measured one from the Crystallography Open Database", "before_relaxation": {"space_group": "Cmc2_1", "cell": {"a": 4.305, "b": 18.968, "c": 13.034}, "sites": [["Ba", "4a", 0, 0.1133, 0], ["Ba", "4a", 0, 0.128, 0.3789], ["In", "4a", 0, 0.4389, 0.238], ["Sb", "4a", 0, 0.2205, 0.6642], ["Se", "4a", 0, 0.0442, 0.6281], ["Se", "4a", 0, 0.2834, 0.0225], ["Se", "4a", 0, 0.3099, 0.3173], ["Se", "4a", 0, 0.3561, 0.6868], ["Se", "4a", 0, 0.4982, 0.9101]]}}, "values": {"volume_Å3_per_atom": 31.02, "density_g_per_cm3": 5.39, "formation_energy_eV_per_atom": -1.193, "band_gap_eV": 0.79, "least_direct_gap_eV": 1.2, "magnetic_order": "none"}, "measured": ["Measured at 153 K: a = 4.305 Å, b = 18.968 Å and c = 13.034 Å (Hao et al., Journal of Solid State Chemistry, 2012; COD 1562734). The relaxed volume is 4.9% larger. In the measured cell, the relaxed fractional coordinates put every atom within 0.06 Å of its measured place."], "notes_on_the_results": {"notes": ["Relaxed Ba₂InSbSe₅: space group Cmc2_1, 18 atoms in the primitive cell, 31.02 Å³ per atom, 5.39 g/cm³", "Neighbours: Ba1 and Ba2 have 8 Se at 3.28 to 3.70 Å. In has 4 Se (1 at 2.58, 2 at 2.66 and 1 at 2.69 Å) [InSe₄ tetrahedron, angles 96 to 116°]. Sb has 6 Se at 2.65 to 3.36 Å. Se1 has 2 In at 2.66 Å (110° apart), 1 Sb at 3.36 Å and 2 Ba at 3.51 and 3.70 Å. Se2 has 2 Sb at 2.87 Å (98° apart) and 3 Ba (1 at 3.28 and 2 at 3.37 Å). Se3 has 1 In at 2.69 Å, 2 Sb at 3.04 Å and 3 Ba (2 at 3.57 and 1 at 3.60 Å). Se4 has 1 Sb at 2.65 Å and 4 Ba (2 at 3.35 and 2 at 3.36 Å). Se5 has 1 In at 2.58 Å and 4 Ba (2 at 3.29 and 2 at 3.35 Å). The shortest In–Sb distance is 3.86 Å.", "Formation energy: −1.193 eV per atom, from bcc Ba (space group Im-3m), tetragonal In (space group I4/mmm), rhombohedral Sb (space group R-3m) and trigonal Se (space group P3_121).", "Magnetism: no moments survive from a start with parallel spins.", "Band gap (PBE): 0.79 eV, indirect, from a point near k = (0.27, 0.98, 0) to Γ. The least direct gap is 1.20 eV, at Γ. Here k is in the reciprocal axes of the conventional cell."]}, "run_times": {"this_calculation": ["VASP, PBE single point, 2 runs (18 atoms): 69 s (10 k-points, spin-polarised, light settings) and 82 s (40 k-points) on 32 vCPUs.", "The learned potential PET-OMat, finite-difference Hessian to precondition DFT's relaxation (18 atoms): 12 s on 4 vCPUs (AMD EPYC).", "VASP, PBE relaxation (18 atoms, 20 k-points, 4 steps): 3.2 min on 32 vCPUs (Intel Xeon).", "VASP, PBE single point with band energies (18 atoms, 40 k-points, bands at 77 k-points): 6.5 min on 32 vCPUs (Intel Xeon).", "Together these used 6.5 vCPU-hours."]}}